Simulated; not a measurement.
{"formula": "YC2", "space_group": "I4/mmm", "property": "shifts of the vibrations at Γ with pressure", "method": {"name": "harmonic modes at Γ, from force constants by perturbation theory in r²SCAN, in cells with 2% less and more volume, with the shape and atoms relaxed", "program": "The DFT code, with our own scripts for the modes and their slopes", "known_error": "In our only test on a metal, Sb, the slope was nearly twice the measured one, while in 14 insulators without moments, half of 62 measured slopes, all under 10 cm⁻¹ per GPa, were met within 0.4."}, "notes": ["A Grüneisen parameter is −d ln ν/d ln V, and a slope is that times the frequency over the bulk modulus, both at zero pressure and 0 K.", "In our tests, two codes' Grüneisen parameters differed by up to 0.15 for lines above 170 cm⁻¹, and mostly by up to 0.4 for those from 90 to 150, and none under 90 was compared.", "The k-points can move a metal's low modes far: in our tests a denser mesh raised one by half in one metal, and made a large imaginary one real in another.", "The remaining notes are on the crystal's structure and ground state.", "A real form can lie above another if it is made at high pressure or temperature. DFT can also misrank two forms, as r²SCAN puts rutile above anatase, and hcp Co above bcc."], "caution": "Some of these results are doubtful; see the notes after them.", "structure": {"cell": {"a": 3.676, "c": 6.186}, "sites": [["Y", "2a", 0, 0, 0], ["C", "4e", 0, 0, 0.3955]], "relaxed_in": "r²SCAN", "starting_structure": "a measured one from the Crystallography Open Database"}, "values": {"highest_mode_slope_cm-1_per_GPa": 2.8, "highest_mode_gruneisen_parameter": 0.19, "least_gruneisen_parameter_of_modes_from_50_cm-1": 0.19, "modes": [{"frequency_cm-1": 329, "symmetry": "Eu", "allowed_in": "infrared", "gruneisen_parameter": 1.96, "slope_cm-1_per_GPa": 5.7, "kinetic_energy_and_motion": "C 79%, Y 21%; shifts C₂ groups"}, {"frequency_cm-1": 392, "symmetry": "A2u", "allowed_in": "infrared", "gruneisen_parameter": 1.38, "slope_cm-1_per_GPa": 4.7, "kinetic_energy_and_motion": "C 79%, Y 21%; shifts C₂ groups"}, {"frequency_cm-1": 462, "symmetry": "Eg", "allowed_in": "Raman", "gruneisen_parameter": 1.03, "slope_cm-1_per_GPa": 4.2, "kinetic_energy_and_motion": "C 100%; turns C₂ groups"}, {"frequency_cm-1": 1677, "symmetry": "A1g", "allowed_in": "Raman", "gruneisen_parameter": 0.19, "slope_cm-1_per_GPa": 2.8, "kinetic_energy_and_motion": "C 100%; stretches C–C"}], "bulk_modulus_GPa": 114, "percent_change_of_axes_for_1_percent_of_volume": {"a": 0.4, "c": 0.2}}, "ground_state": {"method": "r²SCAN", "program": "dft", "energy_above_hull_meV_per_atom": 53, "magnetic_order": "none"}, "notes_on_the_results": {"notes": ["If it's really a metal, free electrons largely hide the infrared lines.", "A separate calculation of its harmonic spectrum, by frozen waves, found no imaginary mode at its own wavevectors.", "The remaining notes are on the crystal's structure and ground state.", "Another structure of this formula, one from OQMD in space group C2/m, lies 20 meV per atom below the crystal."]}, "run_times": {"this_property": ["r²SCAN relaxation in a fixed cell, 5 runs (3 atoms, 5,488 k-points): from 6 s (2 steps) to 12 s (1 step) on 16 vCPUs (AMD EPYC), summing to 45 s.", "r²SCAN DFPT Γ-point phonons with their ground state, 3 runs (3 atoms, 5,488 k-points): 74 s to 2.4 min each on 16 vCPUs (AMD EPYC), summing to 4.9 min.", "Together these used 91 vCPU-minutes."]}}